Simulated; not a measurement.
{"formula": "Ba2Pt3AuZn4", "space_group": "P-4m2", "property": "orbital make-up of the electronic states", "method": {"name": "r²SCAN, with Löwdin's projections of the states", "program": "our DFT code", "known_error": "In our tests on 61 crystals, our DFT code and VASP agreed within 0.05 eV on a centre and 1 point on a share nine times in ten, but another choice of orbitals often changes a share by 10 to 60% of itself, and typically moves a centre by 0.1 eV, or by 0.3 for an early metal's d and 0.7 for a metal's p."}, "notes": ["Our DFT code projects the states on free atoms' orbitals, made orthogonal by Löwdin's method, and our own script averages over energy, so counts and shares are approximate.", "A shell's centre is the mean energy of the middle 80% of its filled states, over all its element's atoms, and its marks are the means around their 10% and 90% points. Its count includes its share of the bonds, so a formally empty shell has one too.", "In our tests against measurement (in arXiv:1505.05245 and arXiv:2007.11150), r²SCAN put the d states of Zn and Cd 1.6 to 3.2 eV too high.", "Energies are from the Fermi level, and states are counted down to −12 eV, or −17 for Ba 5p and Zn 3d. A shell may have gaps between its marks, so its centre is a mean and needn't be a level. Weight in a distant band can pull a mark far out, and the centre too.", "Densities of states are of both spins, and are converged to about 5%, except beside narrow peaks and in dips. Those at the Fermi level are averaged over about 0.1 eV, so beside a steep edge they take in its tail.", "The empty d shell of Ba is projected on for the shares, and not for the counts.", "The d shell of Ba is wide enough to take in part of the neighbours' states, so its weight at the Fermi level can be too high.", "These states are calculated without spin–orbit coupling, which would split Au 5d, Ba 5p and Pt 5d."], "caution": "Some of these results are doubtful; see the notes after them.", "structure": {"cell": {"a": 4.559, "c": 10.194}, "sites": [["Ba", "2g", 0, 0.5, 0.248], ["Pt", "1a", 0, 0, 0], ["Pt", "2g", 0, 0.5, 0.6221], ["Au", "1b", 0.5, 0.5, 0], ["Zn", "1c", 0.5, 0.5, 0.5], ["Zn", "1d", 0, 0, 0.5], ["Zn", "2g", 0, 0.5, 0.8751]], "relaxed_in": "r²SCAN", "starting_structure": "a calculated one from the Alexandria database"}, "values": {"filled_shells": {"Ba 5p": {"electrons_per_atom": 6.0, "centre_eV": -13.45, "lower_mark_eV": -13.6, "upper_mark_eV": -12.8}, "Pt 5d": {"electrons_per_atom": 9.5, "centre_eV": -2.87, "lower_mark_eV": -4.5, "upper_mark_eV": -2.0}, "Au 5d": {"electrons_per_atom": 9.8, "centre_eV": -4.86, "lower_mark_eV": -6.4, "upper_mark_eV": -3.5}, "Zn 3d": {"electrons_per_atom": 10.0, "centre_eV": -7.32, "lower_mark_eV": -7.5, "upper_mark_eV": -6.8}}, "states_at_the_fermi_level_per_eV_per_atom": 0.32, "mean_states_per_eV_per_atom_in_ranges_from_the_fermi_level": {"−1.5 to 0 eV": 0.35, "−0.3 to 0 eV": 0.28, "0 to 0.3 eV": 0.33, "0 to 1.5 eV": 0.5}, "shares_at_the_fermi_level_percent": {"Ba 5d": 26, "Pt 5d": 18, "Au 5d": 2, "Zn 3d": 1, "the rest": 54}, "states_at_the_fermi_level_per_eV_per_atom_of_its_element": {"Ba 5d": 0.41, "Pt 5d": 0.19, "Au 5d": 0.053, "Zn 3d": 0.006}}, "ground_state": {"method": "r²SCAN", "program": "our DFT code", "energy_above_hull_meV_per_atom": 40, "magnetic_order": "none"}, "notes_on_the_results": {"notes": ["Within 1.5 eV of the Fermi level the density of states, per eV and atom and averaged over about 0.1 eV, is highest (0.65) at +1.25 eV. Within 1.5 eV of the Fermi level it is lowest (0.24) at −0.30 eV.", "The rest of the states lies in shells that aren't named, such as most elements' outer s, or in no orbital, as between the atoms. At the Fermi level it is so large that the named shells are a poor description. Most metals' empty p shells aren't projected on, so their neighbours' counts and shares take in part of that weight."]}, "run_times": {"this_property": ["Our DFT code, r²SCAN single point with density of states, 2 runs (10 atoms, 256 k-points, 1,575-point k-mesh for the density of states): 38 to 42 s each on 16 vCPUs (AMD EPYC).", "Of these, the runs added for the analysis of the shells (methods run: r²SCAN) used 11 vCPU-minutes.", "Of these, the runs added for the analysis of the Fermi level (methods run: r²SCAN) used 10 vCPU-minutes.", "A calculation may also rest on runs that weren't added for it."]}}